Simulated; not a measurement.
{"formula": "Rb7O2Cl3", "space_group": "I4/mmm", "property": "spin–orbit splittings at the band edges", "method": {"name": "r²SCAN with spin–orbit coupling", "program": "dft", "known_error": "In our tests on 11 semiconductors with no atom heavier than tellurium, r²SCAN's split-off energies were typically 5% under the measured ones (in Carrier and Wei, arXiv:cond-mat/0403409), while its gaps are usually too narrow, and its spin splittings have had only one test against measurement (Sakano et al., arXiv:1205.3005)."}, "notes": ["The bands, and so the gap, were made self-consistent with spin–orbit coupling, with no atom moved.", "The crystal has an inversion, which with time reversal keeps every level twofold, so no band's spins are split."], "caution": "The crystal's structure or ground state is in some doubt; see the notes after the results.", "values": {"r²SCAN_gap_without_the_coupling_eV": 0.9, "r²SCAN_gap_with_the_coupling_eV": 0.9, "valence_top_at": "Γ", "conduction_bottom_at": "Γ", "valence_spin_splitting_meV": 0, "valence_spin_splitting_coefficient_α_eV_Å": 0, "conduction_spin_splitting_meV": 0, "conduction_spin_splitting_coefficient_α_eV_Å": 0}, "structure": {"cell": {"a": 5.353, "c": 26.99}, "sites": [["Rb", "2a", 0, 0, 0], ["Rb", "4e", 0, 0, 0.1972], ["Rb", "8g", 0, 0.5, 0.0962], ["O", "4e", 0, 0, 0.1011], ["Cl", "2b", 0, 0, 0.5], ["Cl", "4e", 0, 0, 0.3204]], "relaxed_in": "r²SCAN+rVV10", "starting_structure": "a calculated one from the Alexandria database"}, "ground_state": {"method": "r²SCAN+rVV10", "program": "dft", "energy_above_hull_meV_per_atom": 51, "magnetic_order": "none"}, "notes_on_the_results": {"notes": ["Without the coupling, neither edge is a threefold level that lies clear of the other bands, so no split-off energy is given.", "The remaining notes are on the crystal's structure and ground state.", "At its size, the gap in r²SCAN+rVV10 is typically 20 to 40% too narrow, by our tests, and can be under half the real one."]}, "run_times": {"this_property": ["r²SCAN single point, 2 runs (12 atoms): 8 s (25 k-points) and 9 s (100 k-points) on 4 vCPUs.", "r²SCAN single point with band energies (12 atoms, 64 k-points, bands at 51 k-points): 12 s on 16 vCPUs (AMD EPYC).", "r²SCAN single point with band energies (12 atoms, 64 k-points, bands at 8 k-points): 6 s on 4 vCPUs (AMD EPYC).", "r²SCAN+SOC single point with band energies (12 atoms, 49 k-points, with a search for the band edges over many further k-points): 7 s on 16 vCPUs (AMD EPYC).", "Together these used 6.6 vCPU-minutes."]}}